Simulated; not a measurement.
{"formula": "RuS2", "space_group": "Pnnm", "property": "relaxed structure and formation energy", "method": {"name": "r²SCAN", "program": "dft", "known_error": "On compounds other than oxides and halides in our tests, it missed measured formation enthalpies by 0.06 eV per atom and volumes by 1.6% on average. Its competing phases and elements may have used any of our builds. Put on one zero, their energies agreed within 0.13 meV per atom in nine of ten, but about one magnetic run in fifty ended in another state."}, "notes": ["A learned potential took the relaxation's first steps, and DFT finished it. No distortion of lower symmetry was looked for, except any that an order of spins or orbitals brings, so the crystal may be unstable against one.", "The hull is built from a list of measured and predicted phases of these elements, in the same method. Most of those were relaxed by a learned potential and then loosely by DFT, which in a few left the potential's cell as it was.", "In our tests the cohesive energies of 22 transition metals missed by 0.4 eV per atom on average, and a compound carries its elements' errors in proportion.", "The formation energy is relative to hcp Ru and orthorhombic S₈."], "structure": {"cell": {"a": 4.563, "b": 5.648, "c": 3.579}, "sites": [["Ru", "2a", 0, 0, 0], ["S", "4g", 0.1969, 0.3824, 0]], "relaxed_in": "r²SCAN", "before_relaxation": {"source": "a calculated one from the Alexandria database", "space_group": "Pnnm", "cell": {"a": 4.578, "b": 5.673, "c": 3.603}, "sites": [["Ru", "2a", 0, 0, 0], ["S", "4g", 0.199, 0.3815, 0]]}}, "values": {"formation_energy_eV_per_atom": -0.672, "energy_above_hull_meV_per_atom": 31, "cohesive_energy_eV_per_atom": 4.74, "band_gap_eV": 0.97, "gap_is_direct": false, "least_direct_gap_eV": 1.6, "density_g_per_cm3": 5.95, "volume_Å3_per_atom": 15.38, "magnetic_order": "none", "dimensions_of_bonding": 3, "is_polar": false, "nearest_neighbours_Å": {"S–S": 2.23, "Ru–S": 2.34}, "neighbours": {"Ru": "6 S (2 at 2.34 and 4 at 2.36 Å) [RuS₆ octahedron, angles 81 to 99°]", "S": "1 S at 2.23 Å and 3 Ru (1 at 2.34 and 2 at 2.36 Å)"}, "shortest_distances_of_other_pairs_Å": {"Ru–Ru": 3.58}, "lowest_mixture_of_other_formulas": [{"formula": "RuS", "space_group": "P4/nmm", "share_of_atoms": 0.667, "formation_energy_eV_per_atom": -0.435, "structure_is_by_analogy": true}, {"formula": "S", "share_of_atoms": 0.333}], "energy_above_that_mixture_meV_per_atom": -382}, "measured": ["Measured on RuS2 (pyrite, Pa-3): band gap 1.3 eV (indirect, approximate, optical absorption).", "Measured on RuS2 (laurite, Pa-3): band gap 1.4 eV (approximate value).", "Measured on RuS2 (Pa-3): band gap 1.3 eV (single crystal, optical).", "Measured on RuS2 (Pa-3): cohesive energy 4.87 eV per atom (heats of formation).", "Measured on RuS2 (Pa-3): cohesive energy 4.88 eV per atom.", "Measured on RuS2 (phase not stated): density 6.14 g/cm³ (powder, black precipitate from aqueous solution).", "Measured on RuS2 (pyrite, Pa-3): density 6.248 g/cm³ (298 K, X-ray diffraction).", "Measured on RuS2 (laurite, Pa-3): density 6.248 g/cm³ (X-ray density).", "Measured on RuS2 (Pa-3): formation enthalpy -197 kJ/mol, or -0.681 eV/atom (single crystal).", "Measured on RuS2 (Pa-3): formation enthalpy -48.1 kcal/mol, or -0.695 eV/atom (298 K).", "Measured on RuS2 (Pa-3): formation enthalpy -206 kJ/mol.", "Measured on RuS2 (Pa-3): smallest direct gap 1.85 eV.", "Measured on RuS2 (Pa-3): volume 14.72 Å³/atom (diffraction)."], "notes_on_the_results": {"notes": ["Through its 6 S, Ru shares edges with 2 Ru, and corners with 8 Ru (Ru–S–Ru 119°).", "The crystal lies 31 meV per atom above another structure of this formula, a measured one (COD 9016356) in space group Pa-3. That structure has a formation energy of −0.703 eV per atom and 14.9 Å³ per atom, and is listed with 12 atoms in its primitive cell. On its own mesh of k-points, that structure's gap is 0.9 eV in r²SCAN (a full calculation, which looks between those k-points, may find it up to 1 eV narrower, or closed).", "The relaxed crystal is itself among the listed phases, one built by analogy with a form of FeS₂.", "No moments survive from a start with parallel spins.", "The band gap is indirect, from a point near k = (0.01, 0.46, 0.24) to Γ. The least direct gap lies at a point near k = (0.43, 0, 0.16). Here k is in the reciprocal axes of the conventional cell.", "At its size, the gap in r²SCAN is typically 20 to 40% too narrow, by our tests, and can be under half the real one."]}, "run_times": {"relaxation_and_ground_state": ["The learned potential PET-MAD, first guess at the structure, which DFT may not use (6 atoms): 15 s on 4 vCPUs (AMD EPYC).", "r²SCAN single point, 2 runs (6 atoms): 7 s (96 k-points, spin-polarised) and 9 s (400 k-points) on 4 vCPUs (AMD EPYC).", "r²SCAN relaxation, 2 runs (6 atoms): 8 s (200 k-points, 2 steps) and 9 s (96 k-points, 6 steps) on 4 vCPUs (AMD EPYC).", "r²SCAN single point with band energies, 4 runs (6 atoms, 240 k-points): from 7 s (bands at 40 k-points) to 11 s (bands at 247 k-points) on 4 vCPUs (AMD EPYC), summing to 33 s.", "Together these used 5.4 vCPU-minutes."]}}